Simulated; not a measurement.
{"material": "amorphous Ta₂O₅", "defect": "Be in place of Ta", "method": "These results are calculated by density functional theory, in the hybrid HSE06 unless a key names another functional. The film is modelled by 6 periodic cells, with no surface, which were chosen from 8 for a low energy and a wide gap. First the learned potential PET-MAD-S 1.6 quenched them from the melt at about 70 K/ps, with springs to keep hot anions from pairing. r²SCAN then aged each by keeping whichever of over 100 local disturbances lowered it, and r²SCAN+rVV10 relaxed it to zero stress. Plain r²SCAN then relaxed its atoms once more. Each site is a random Ta atom of a cell. The film only relaxes about the defect, and isn't melted or annealed with it, so an impurity that was there during growth may be bonded otherwise. Our plane-wave PAW DFT code relaxed each charge at fixed volume and spin, first in r²SCAN (500 eV) from distorted starts and from the neighbouring charges' structures, and then in HSE06 (450 eV) from the best of those, at Γ. Spin–orbit coupling and zero-point motion are left out. Charged cells have Kumagai and Oba's correction, and vertical levels that of Gake et al., both in our own code, with the film's dielectric constants from perturbation theory in r²SCAN, at Γ in one to three of its cells.", "known_error": "In our tests, mostly on vacancies, H and main-group guests in oxides and nitrides, a site's thermodynamic level in HSE06 moved by 0.05 eV in VASP at the same structures (root mean square), by 0.2 in a cell four times as large, and by 0.2 with 60% more starts, which moved a mean of six sites by 0.1. Most hardly moved, and a few by 1 eV or more. Those starts moved HSE06's vertical levels by 0.4 eV, and formation energies in both HSE06 and r²SCAN by 0.2, apart from two sites in Si₃N₄. Where we compared them, HSE06's gaps of such cells lay from about 1.5 eV under measured ones (SiO₂ and AlN) to about 1 over (Nb₂O₅), so whether a level near an edge is in a real film's gap isn't settled.", "check_against_measurements": "In HSE06, eleven vertical levels in amorphous oxides were 0.9 eV from measured absorption, photoemission and detrapping energies (root mean square), which misses our bar of 0.6, though an absorption also has the attraction that these leave out. The error in a change was 1.2 eV, against 2.1 for predicting none. HSE06's thermodynamic levels in two silicate glasses failed against redox potentials in melts: under 80% of pairs were in order, and changes were worse than predicting none. A melt compensates each charge and these cells don't, and the errors follow the defect's charge, by about 1 eV for each unit.", "definitions": "A level is the Fermi level at which two relaxed charges are equal in energy, whatever barrier lies between them. A vertical level keeps the atoms of its first charge, and has no attraction between electron and hole. Each method's edges are its own highest filled and lowest empty levels of the same cell with nothing added. They can be tail states, and they and the film's own traps can lie on the miscoordinated atoms that a fast quench leaves. U is the level at which a charge gains an electron less that at which it loses one. It is given only at sites where every carrier is on or beside the defect, and the spin on the Be changes in both steps with no bond between anions made or broken, so its mean needn't be the difference of the mean levels. A carrier counts as spread if under about half of it lies in a sphere of 15 atoms' volume. So small a cell can't hold a shallow, hydrogen-like state. A state with no unpaired electron is spin-restricted. Each method has its own state of each charge, which is the lowest that it found, except that one with a spread carrier has to be 0.7 eV lower to count, and one with a carrier trapped elsewhere 0.5 eV. Charges that weren't tried can be lower, as the film itself can trap further carriers. A bond is any contact within 0.45 Å of the covalent radii's sum that no third atom bridges at over 80°. Formation energies have the Fermi level at the method's own valence edge, and exchange atoms with hcp Be and bcc Ta. They leave out what the glass itself gained, where undoing the defect shows a gain. If the Be held all the change, its formal valence would be the charge plus 5.", "charges_tried": ["−1", "−2", "−3"], "sites": 6, "levels": [{"charges": "−1/−2", "above_valence_edge_in_hse06_ev": {"mean": 2.66, "standard_deviation": 0.45, "sites": 6}, "below_conduction_edge_in_hse06_ev": {"mean": 2.23, "standard_deviation": 0.53, "sites": 6}, "above_valence_edge_by_site_in_hse06_ev": [2.44, 2.77, 3.18, 1.89, 2.71, 2.96], "above_valence_edge_where_all_carriers_are_on_or_beside_the_defect_in_hse06_ev": {"mean": 2.64, "standard_deviation": 0.54, "sites": 4}, "above_valence_edge_in_r2scan_ev": {"mean": 1.75, "standard_deviation": 0.46, "sites": 6}, "notes_on_hse06": ["At 4 of the 6 sites the spin changes on the atoms beside the Be, and hardly on the Be itself.", "At 2 of the 6 sites a carrier lies mainly on the film's atoms beyond the defect's first neighbours at charge −1, in a trap that the film has anyway or that the defect made."]}, {"charges": "−2/−3", "above_valence_edge_in_hse06_ev": {"mean": 1.52, "standard_deviation": 0.17, "sites": 6}, "below_conduction_edge_in_hse06_ev": {"mean": 3.37, "standard_deviation": 0.16, "sites": 6}, "above_valence_edge_by_site_in_hse06_ev": [1.44, 1.34, 1.52, 1.6, 1.81, 1.39], "above_valence_edge_in_r2scan_ev": {"mean": 0.78, "standard_deviation": 0.18, "sites": 6}, "notes_on_hse06": ["At all 6 sites the spin changes on the atoms beside the Be, and hardly on the Be itself."]}, {"charges": "−1/−3", "above_valence_edge_in_hse06_ev": {"mean": 2.09, "standard_deviation": 0.22, "sites": 6}, "below_conduction_edge_in_hse06_ev": {"mean": 2.8, "standard_deviation": 0.29, "sites": 6}, "above_valence_edge_by_site_in_hse06_ev": [1.94, 2.06, 2.35, 1.75, 2.26, 2.18], "above_valence_edge_where_all_carriers_are_on_or_beside_the_defect_in_hse06_ev": {"mean": 2.1, "standard_deviation": 0.27, "sites": 4}, "above_valence_edge_in_r2scan_ev": {"mean": 1.26, "standard_deviation": 0.21, "sites": 6}, "notes_on_hse06": ["At 2 of the 6 sites a carrier lies mainly on the film's atoms beyond the defect's first neighbours at charge −1, in a trap that the film has anyway or that the defect made."]}], "vertical_levels": [{"from_charge": "−2", "to_charge": "−3", "above_valence_edge_in_hse06_ev": {"mean": 3.45, "standard_deviation": 0.33, "sites": 6}, "below_conduction_edge_in_hse06_ev": {"mean": 1.43, "standard_deviation": 0.36, "sites": 6}, "above_valence_edge_by_site_in_hse06_ev": [3.31, 3.2, 3.91, 3.4, 3.8, 3.08]}, {"from_charge": "−3", "to_charge": "−2", "above_valence_edge_in_hse06_ev": {"mean": 0.36, "standard_deviation": 0.02, "sites": 2}, "below_conduction_edge_in_hse06_ev": {"mean": 4.61, "standard_deviation": 0.14, "sites": 2}, "above_valence_edge_by_site_in_hse06_ev": [null, null, null, 0.35, 0.38, null], "notes_on_hse06": ["At 4 of the 6 sites there is no value, as a carrier lay away from the defect, the orbital nearest the gap wasn't the defect's, the changed state wasn't found on it, or a calculation failed. The mean leaves such sites out."]}], "states_in_hse06": [{"charge": "−1", "sites_by_where_its_carriers_lie": {"on or beside the defect": 4, "some trapped elsewhere in the film": 2}, "sites_where_it_is_the_lowest_of_the_charges_tried_somewhere_in_the_gap": 6, "sites_by_unpaired_electrons": {"0": 6}, "sites_with_a_new_bond_between_anions": {"O–O": 6}, "the_guests_spin_and_bonds_are_of": "the 4 of these sites with no carrier elsewhere", "bonds_of_the_added_Be": {"O": {"mean_number": 3.8, "mean_length_angstrom": 1.65}}, "formation_energy_in_r2scan_ev": {"mean": 7.72, "standard_deviation": 0.36, "sites": 6}}, {"charge": "−2", "sites_by_where_its_carriers_lie": {"on or beside the defect": 6}, "sites_where_it_is_the_lowest_of_the_charges_tried_somewhere_in_the_gap": 0, "sites_by_unpaired_electrons": {"1": 6}, "sites_by_element_with_most_spin": {"O": 6}, "spin_on_the_added_Be_where_the_state_has_unpaired_electrons": {"mean": 0.0, "standard_deviation": 0.0, "sites": 6}, "bonds_of_the_added_Be": {"O": {"mean_number": 3.5, "mean_length_angstrom": 1.61}}, "formation_energy_in_r2scan_ev": {"mean": 9.46, "standard_deviation": 0.51, "sites": 6}}, {"charge": "−3", "sites_where_it_is_the_lowest_of_the_charges_tried_somewhere_in_the_gap": 6, "sites_by_unpaired_electrons": {"0": 6}, "bonds_of_the_added_Be": {"O": {"mean_number": 3.5, "mean_length_angstrom": 1.61}}, "formation_energy_in_r2scan_ev": {"mean": 10.24, "standard_deviation": 0.48, "sites": 6}}], "film": {"cells": 6, "atoms_in_a_cell": {"O": 75, "Ta": 30}, "atoms_of_all_its_cells_by_number_of_bonds_in_r2scan": {"O": {"2": 305, "3": 144, "4": 1}, "Ta": {"4": 2, "5": 50, "6": 109, "7": 18, "8": 1}}, "density_in_r2scan_rvv10_g_per_cm3": 7.66, "static_dielectric_constant_in_r2scan": 22.49, "electronic_dielectric_constant_in_r2scan": 4.44, "gap_in_hse06_ev": 4.88, "gap_in_r2scan_ev": 3.78, "cells_found_to_trap_one_hole_stably_with_nothing_added_in_hse06": "6 of 6", "level_of_that_hole_above_valence_edge_in_hse06_ev": {"mean": 1.01, "standard_deviation": 0.08, "sites": 6}, "cells_found_to_trap_one_electron_stably_with_nothing_added_in_hse06": "6 of 6", "level_of_that_electron_above_valence_edge_in_hse06_ev": {"mean": 4.6, "standard_deviation": 0.14, "sites": 6}}, "run_times": ["a batch of r²SCAN relaxations in our DFT code, 100 runs (105 atoms): 13 to 651 s each on 16 vCPUs (AMD EPYC, Intel Xeon).", "a batch of HSE06 relaxations in our DFT code, 43 runs (105 atoms): 47 to 1,244 s each on 16 vCPUs (AMD EPYC).", "a batch of HSE06 single points in our DFT code, 6 runs (105 atoms): 39 to 185 s each on 16 vCPUs (AMD EPYC, Intel Xeon)."]}